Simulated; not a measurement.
{"formula": "C20H20N4", "space_group": "P-1", "property": "orbital make-up of the electronic states", "method": {"name": "r²SCAN+rVV10, with Löwdin's projections of the states", "program": "our DFT code", "known_error": "In our tests on 61 crystals, our DFT code and VASP agreed within 0.05 eV on a centre and 1 point on a share nine times in ten, but another choice of orbitals often changes a share by 10 to 60% of itself, and typically moves a centre by 0.1 eV, or by 0.3 for an early metal's d and 0.7 for a metal's p."}, "notes": ["Our DFT code projects the states on free atoms' orbitals, made orthogonal by Löwdin's method, and our own script averages over energy, so counts and shares are approximate.", "A shell's centre is the mean energy of the middle 80% of its filled states, over all its element's atoms, and its marks are the means around their 10% and 90% points. Its count includes its share of the bonds, so a formally empty shell has one too.", "Energies are from the valence-band top, and states are counted down to −12 eV. A shell may have gaps between its marks, so its centre is a mean and needn't be a level. Weight in a distant band can pull a mark far out, and the centre too.", "The shares of the highest filled and the lowest empty state are means over any states that are degenerate with them. Those within 0.3 eV can differ, since a flatter band nearby can outweigh that state.", "The rest of the states lies in shells that aren't named, such as most elements' outer s, or in no orbital, as between the atoms.", "The remaining notes are on the crystal's structure and ground state.", "In a crystal of molecules, the gap in r²SCAN+rVV10 was typically 35 to 45% narrower than by G₀W₀ in our tests."], "caution": "Some of these results are doubtful; see the notes after them.", "structure": {"cell": {"a": 6.037, "b": 7.04, "c": 9.964, "alpha": 79.33, "beta": 75.23, "gamma": 79.34}, "sites": [["C", "2i", 0.0651, 0.2218, 0.0478], ["C", "2i", 0.1024, 0.2251, 0.7996], ["C", "2i", 0.135, 0.7136, 0.1811], ["C", "2i", 0.1733, 0.7138, 0.9339], ["C", "2i", 0.1702, 0.1825, 0.1645], ["C", "2i", 0.2013, 0.1913, 0.9151], ["C", "2i", 0.2569, 0.1963, 0.6583], ["C", "2i", 0.2707, 0.6836, 0.049], ["C", "2i", 0.2646, 0.5362, 0.5651], ["C", "2i", 0.4122, 0.6986, 0.5134], ["H", "2i", 0.1251, 0.5739, 0.6543], ["H", "2i", 0.1522, 0.1889, 0.5837], ["H", "2i", 0.2173, 0.6903, 0.2691], ["H", "2i", 0.1832, 0.5209, 0.4809], ["H", "2i", 0.2793, 0.6908, 0.831], ["H", "2i", 0.3061, 0.8345, 0.4804], ["H", "2i", 0.373, 0.0579, 0.6677], ["H", "2i", 0.3849, 0.1385, 0.9016], ["H", "2i", 0.4549, 0.6368, 0.0363], ["H", "2i", 0.4847, 0.7227, 0.5992], ["N", "2i", 0.2577, 0.149, 0.2588], ["N", "2i", 0.4023, 0.3514, 0.6065]], "relaxed_in": "r²SCAN+rVV10", "starting_structure": "a measured one from the Crystallography Open Database"}, "values": {"filled_shells": {"C 2p": {"electrons_per_atom": 2.8, "centre_eV": -5.3, "lower_mark_eV": -9.8, "upper_mark_eV": -2.0}, "H 1s": {"electrons_per_atom": 0.7, "centre_eV": -5.72, "lower_mark_eV": -10.1, "upper_mark_eV": -2.4}, "N 2p": {"electrons_per_atom": 3.5, "centre_eV": -3.74, "lower_mark_eV": -7.5, "upper_mark_eV": -0.2}}, "shares_within_0.3_eV_of_the_valence_band_top_percent": {"N 2p": 63, "H 1s": 20, "C 2p": 9, "the rest": 8}, "shares_within_0.3_eV_of_the_conduction_band_bottom_percent": {"C 2p": 77, "N 2p": 18, "H 1s": 1, "the rest": 4}, "shares_of_the_highest_filled_state_percent": {"N 2p": 60, "H 1s": 23, "C 2p": 10, "the rest": 7}, "shares_of_the_lowest_empty_state_percent": {"C 2p": 77, "N 2p": 18, "H 1s": 1, "the rest": 4}}, "ground_state": {"method": "r²SCAN+rVV10", "program": "our DFT code", "energy_above_hull_meV_per_atom": 204, "magnetic_order": "none"}, "notes_on_the_results": {"notes": ["What a shell has below the lowest energy that is counted, as in the 2s bands of N, O and F, is left out, so its count can be short. That limit may run through a band here, so the marks and centres of H 1s may depend on it."]}, "run_times": {"this_property": ["Our DFT code, r²SCAN+rVV10 single point with density of states (44 atoms, 60 k-points, 480-point k-mesh for the density of states): 2.4 min on 16 vCPUs (Intel Xeon)."]}}